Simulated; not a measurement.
{"reaction": "TiPhCl3 → TiCl3 + Ph", "what": "Loss of Ph from trichloro(phenyl)titanium as a radical, in the gas", "ligands": {"Ph": "phenyl"}, "about": "Each species is calculated as one uncharged molecule in vacuum, in its lowest form found, whatever its form in a real solid, liquid or vapour. Molecules are chosen to fill series, and some have never been made.", "series": ["Loss of Ph from MPhCl3 as a radical, in the gas", "Loss of X from TiCl3X as a radical, in the gas", "Loss of Ph from TiPhZ3 as a radical, in the gas"], "method": {"program": "The DFT code, in Gaussian basis sets, with all electrons and scalar relativity (X2C).", "structures": "Shapes, conformers and spins were searched with the learned potential OrbMol-v2. The lowest few of each spin were then relaxed in PBE0-D3(BJ), which also gave the harmonic vibrations. That used x2c-TZVPPall on C and H, and the energies' basis on other atoms.", "energies": "Single points on those structures, each with a search for lower electronic states, in x2c-TZVPPall (quadruple zeta from K on) with added diffuse functions, and with no counterpoise correction. Open shells are unrestricted, and so is a singlet where that lowers it. Each species has the spin that is lowest in ωB97M-V, which is the main method. ωB97M(2) is a double hybrid. Its second-order term can fail badly for a partly filled d shell, above all in the first row.", "CCSD(T)": "On restricted Hartree–Fock orbitals, in x2c-TZVPPall, plus MP2's change on going to x2c-QZVPPall with added diffuse functions. Hf to Hg instead have cc-pwCVTZ-PP and cc-pwCVQZ-PP, with core potentials. The valence is correlated, with any shells just under it, and the rest is frozen. It isn't extrapolated to a complete basis.", "thermal_terms": "An ideal gas at 1 bar, of rigid rotors with PBE0-D3(BJ)'s unscaled harmonic vibrations. The entropy of modes under about 100 cm⁻¹ is damped by Grimme's formula. Only one conformer counts, so entropies and free energies of floppy molecules are rough. All the methods share these terms, and the spin–orbit shift.", "charges_and_bond_orders": "Intrinsic charges and spin populations come from the DFT code's own form of intrinsic atomic orbitals, and bond orders are Wiberg–Mayer indices in similar orbitals.", "spin_orbit_coupling": "Only degenerate radicals' first-order lowering is counted, from their PBE0 orbitals, or for a free atom from the DFT code's built-in PBE atom."}, "check_against_measurements": "This reaction counts as unchecked, as the check had too few cases like it. On 30 measured transition metals' bond enthalpies (nearly all to F, Cl or methyl, and none of them to Zr or Hf), ωB97M-V is off by a mean of 18 kJ/mol (4.8%), and passes the marks that were set beforehand.", "check_of_the_search": "Of 139 random reactions that were searched again, with 2.5 times the effort and other random starts, 0 of 263 species and 2 of 32 saddles came out over 4 kJ/mol lower. The largest fall in a barrier was 41 kJ/mol (13%). The reaction enthalpies moved by a mean of 0.1 kJ/mol (0.04%). That leaves out 1 whose repeat hadn't ended.", "doubts": ["Some of these results are doubtful; see the notes after them."], "products_less_reactants": {"enthalpy_at_298_K_kJ_per_mol": {"ωB97M-V": 241.7, "PBE0-D3(BJ)": 248.7, "r²SCAN-D4": 261.8, "ωB97M(2)": 266.7, "CCSD(T)": 270.0}, "agreement": "The 5 values agree on its sign. They span 28 kJ/mol, or 12% of ωB97M-V's.", "its_parts_kJ_per_mol": {"ωB97M-V electronic energy": 249.8, "spin–orbit shift": 0.0, "PBE0-D3(BJ) zero-point energy": -7.6, "heating to 298 K": -0.5}, "PBE0-D3(BJ)_entropy_at_298_K_J_per_mol_K": 176, "ωB97M-V_Gibbs_energy_at_1_bar_kJ_per_mol": {"298 K": 189, "500 K": 152, "700 K": 115}, "D3(BJ)_dispersion's_part_of_PBE0's_value_kJ_per_mol": 19.2}, "the_broken_bond_in_PBE0-D3(BJ)": {"ligand": "Ph", "distances_Å": {"Ti–C": 2.015}, "bond_order": 0.91, "relaxed_force_constant_N_per_m": 229, "ligand's_intrinsic_charge_e": -0.2, "ligand's_Bader_charge_e": -0.33, "electronic_energy_to_part_the_unrelaxed_fragments_kJ_per_mol": 287, "their_relaxation_afterwards_kJ_per_mol": {"the rest": -19, "the ligand": -10}}, "ceilings_on_the_rate": {"method": "A rough ceiling, as no path was searched: the equilibrium constant, times the rate at which the two products would rejoin if every collision of hard spheres 5 Å across did so, and at most kT/h. A barrier to rejoining, a change of spin or the need to line up makes the real rate lower, perhaps by powers of ten. It's the forward rate alone, in the high-pressure limit, so a small molecule at a reactor's pressure can be far slower, and a surface far faster. The rates aren't checked against measurements, and an error of 10 kJ/mol changes one 8-fold at 300 °C. The methods share their entropies, whose error can be tenfold too, and isn't in the spread.", "200 °C": {"log10_of_the_rate_per_s": {"ωB97M-V": -7.6, "PBE0-D3(BJ)": -8.4, "r²SCAN-D4": -9.8, "ωB97M(2)": -10.3, "CCSD(T)": -10.7}, "spread_across_methods_in_powers_of_ten": 3.1, "in_ωB97M-V": {"set_by": "the products' parting", "ΔH_kJ_per_mol": 240, "log10_of_the_prefactor_of_exp(−ΔH/RT)_per_s": 18.9}}, "300 °C": {"log10_of_the_rate_per_s": {"ωB97M-V": -2.9, "PBE0-D3(BJ)": -3.6, "r²SCAN-D4": -4.8, "ωB97M(2)": -5.2, "CCSD(T)": -5.5}, "spread_across_methods_in_powers_of_ten": 2.6, "in_ωB97M-V": {"set_by": "the products' parting", "ΔH_kJ_per_mol": 238, "log10_of_the_prefactor_of_exp(−ΔH/RT)_per_s": 18.8}}, "400 °C": {"log10_of_the_rate_per_s": {"ωB97M-V": 0.3, "PBE0-D3(BJ)": -0.2, "r²SCAN-D4": -1.2, "ωB97M(2)": -1.6, "CCSD(T)": -1.8}, "spread_across_methods_in_powers_of_ten": 2.2, "in_ωB97M-V": {"set_by": "the products' parting", "ΔH_kJ_per_mol": 237, "log10_of_the_prefactor_of_exp(−ΔH/RT)_per_s": 18.7}}}, "species": [{"species": "TiPhCl3", "name": "trichloro(phenyl)titanium", "formula": "C6H5Cl3Ti", "spin": "singlet", "starts_relaxed": {"by the learned potential": 16, "by DFT, until clearly higher": 2}, "in_PBE0-D3(BJ)": {"bonds_to_the_centre": [{"ligand": "Ph", "count": 1, "distances_Å": {"Ti–C": 2.015}, "bond_order": 0.91, "relaxed_force_constant_N_per_m": 229, "ligand's_intrinsic_charge_e": -0.2}, {"ligand": "Cl", "count": 3, "distances_Å": {"Ti–Cl": 2.179}, "bond_order": 1.03, "relaxed_force_constant_N_per_m": 246, "ligand's_intrinsic_charge_e": -0.34}], "angles_degrees": {"C–Ti–Cl": [106, 107], "Cl–Ti–Cl": [112]}, "centre's_charge_e": {"intrinsic": 1.23, "Bader": 2.02}, "dipole_moment_D": 3.03, "highest_filled_level_eV": -7.88, "orbital_gap_eV": 4.73, "zero_point_energy_kJ_per_mol": 248.1, "entropy_at_298_K_J_per_mol_K": 445, "strongest_harmonic_infrared_bands_[cm⁻¹,km/mol]": [[406, 108], [506, 275], [706, 43], [750, 31], [1098, 79]], "atoms_Å": "Ti 0.000 0.000 0.000; C 2.439 1.240 1.000; C 3.530 1.465 1.823; C 3.725 0.669 2.944; C 2.832 -0.351 3.242; C 1.739 -0.580 2.421; C 1.532 0.214 1.290; H 2.299 1.871 0.127; H 4.227 2.261 1.592; H 4.578 0.845 3.588; H 2.988 -0.970 4.117; H 1.048 -1.378 2.663; Cl -1.230 -1.633 0.755; Cl -1.067 1.902 -0.012; Cl 0.890 -0.459 -1.937"}}, {"species": "TiCl3", "name": "titanium trichloride", "formula": "Cl3Ti", "spin": "doublet", "⟨S²⟩_in_ωB97M-V": 0.753, "starts_relaxed": {"by the learned potential": 16, "by DFT, until clearly higher": 5}, "in_PBE0-D3(BJ)": {"bonds_to_the_centre": [{"ligand": "Cl", "count": 3, "distances_Å": {"Ti–Cl": 2.19}, "bond_order": 0.99, "relaxed_force_constant_N_per_m": 248, "ligand's_intrinsic_charge_e": -0.4}], "angles_degrees": {"Cl–Ti–Cl": [120]}, "centre's_charge_e": {"intrinsic": 1.18, "Bader": 1.81}, "centre's_intrinsic_spin_population": 1.08, "dipole_moment_D": 0.0, "highest_filled_level_eV": -7.67, "orbital_gap_eV": 4.49, "zero_point_energy_kJ_per_mol": 9.9, "entropy_at_298_K_J_per_mol_K": 333, "strongest_harmonic_infrared_bands_[cm⁻¹,km/mol]": [[503, 340]], "atoms_Å": "Ti 0.000 0.000 0.000; Cl 0.498 -2.129 0.122; Cl -1.982 0.623 -0.694; Cl 1.484 1.506 0.572"}}, {"species": "Ph", "name": "phenyl radical", "formula": "C6H5", "smiles": "[c]1ccccc1", "spin": "doublet", "⟨S²⟩_in_ωB97M-V": 0.759}], "notes_on_the_results": {"doubts": ["ωB97M-V's reaction energy is 28 kJ/mol below CCSD(T)'s 278 (both electronic), so the main value is unsure."]}, "run_times": ["search over shapes, conformers and spins, with the learned potential OrbMol-v2, 3 runs (4 to 15 atoms): 17 to 36 s each on 4 vCPUs (AMD EPYC).", "PBE0-D3(BJ) relaxations and vibrations, in the DFT code (15 atoms): 331 s on 8 vCPUs (Intel Xeon).", "single points in four functionals, with PBE0's charges and bond orders, in the DFT code (15 atoms): 175 s on 8 vCPUs (AMD EPYC).", "PBE0-D3(BJ) relaxations and vibrations, in the DFT code, 2 runs (4 to 11 atoms): 28 to 280 s each on 4 vCPUs (AMD EPYC).", "single points in four functionals, with PBE0's charges and bond orders, in the DFT code, 2 runs (4 to 11 atoms): 41 to 59 s each on 4 vCPUs (AMD EPYC).", "CCSD(T) in a triple-zeta basis, and MP2 in a quadruple-zeta one, in the DFT code, 2 runs (11 to 15 atoms): 76 to 670 s each on 16 vCPUs (AMD EPYC).", "CCSD(T) in a triple-zeta basis, and MP2 in a quadruple-zeta one, in the DFT code (4 atoms): 104 s on 8 vCPUs (AMD EPYC).", "PBE0-D3(BJ) single points of the two unrelaxed fragments, in the DFT code (4 atoms): 11 s on 4 vCPUs (AMD EPYC)."]}